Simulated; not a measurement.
{"molecule": "MoCl5(SH)", "what": "How pentachloro(sulfanyl)molybdenum ionises, takes up an electron and breaks into ions, in the gas", "formula": "HCl5MoS", "ligands": {"SH": "sulfanyl"}, "about": "Each species is calculated as one molecule in vacuum, in its lowest form found. Molecules are chosen to fill series, and some have never been made.", "series": ["The ions of MoCl5X, in the gas", "Ions by the loss of Cl from MoCl5X, in the gas", "Ions by the loss of X from MoCl5X, in the gas"], "method": {"program": "PySCF 2.15.1, with density fitting. Our own code converges most of its orbitals, by direct minimisation, moves the atoms, and does some of its sums in a faster order.", "structures": "Relaxed in ωB97X-D3(BJ) and def2-TZVP (def2-SVP on C and H past 12 atoms), with core potentials beyond Kr, and with diffuse s and p functions for an anion. Differences of its forces gave the harmonic vibrations. Hirshfeld's charges and spins rest on spherical, spin-restricted Hartree–Fock atoms in their ground configurations, with fractional fillings.", "search": "A neutral's shapes, conformers and spins were searched with the learned potential OrbMol-v2, and then with DFT. Each ion was relaxed in its likely spins, first in def2-SVP, from the neutral's structure, from forms that the potential proposed and, with up to 8 atoms, from stretched and bent ones. It's the lowest form that any start reached, even if its bonds changed. Other isomers weren't searched for, and may lie lower.", "energies": "Differences of single points on those structures, with all electrons and scalar relativity (X2C), in x2c-TZVPPall with diffuse s, p and d functions (on H, x2c-TZVPall with a diffuse s). Each electronic state is the lowest found in ωB97X-D3(BJ), and the other methods start from it. Open shells are unrestricted, and so is a singlet where that was found to lower it. The main method is ωB97M-V, whose VV10 term is added after convergence, and B2GP-PLYP is a double hybrid. Each species has the spin that is lowest in ωB97M-V, unless all three other functionals put another lower. PBE0, and r²SCAN more so, tend to spread a hole or an extra electron too widely, which makes such ions too stable. An anion counts only if it holds its electron, in ωB97M-V and at its own structure, since the energy of one that doesn't depends on the basis.", "CCSD(T)": "On BHandHLYP's determinant of the same state, in x2c-QZVPPall with diffuse s to f functions (on H, x2c-TZVPPall with diffuse s and p). The empty orbitals are cut to the natural ones with fillings over about 10⁻⁴, and MP2 adds the rest. The valence is correlated, with the outer core of groups 1 to 12 and the filled d shell of groups 13 and 14. It isn't extrapolated to a complete basis.", "shared_terms": "Every method's value includes the same spin–orbit shift, from two-component X2C with Boettger's screening, in a split-valence basis, with 30% exact and 70% non-collinear Slater exchange, whose spin part is scaled where a transition metal's spin would otherwise change. In tests that scaling itself lowered a state by up to 0.14 eV (2% of an ionisation energy), and which states had it isn't recorded. The shift can also miss much of a degenerate level's lowering, which matters most in small radicals of heavy metals. Adiabatic values and thresholds are for 0 K, with the same unscaled zero-point energies. Vertical ones have none. An affinity is positive where the anion lies below the neutral.", "neutrals_whose_search_was_refined_in_PBE0-D3(BJ)_in_dft": ["MoCl5(SH)", "MoCl5", "SH"]}, "checks_against_measurements": ["On 24 measured vertical ionisation energies of transition metals' compounds (d⁰ and d¹⁰ halides and oxides, metallocenes and two carbonyls), ωB97M-V is off by a mean of 0.22 eV (2.3%), which passes the limit of 5% that was set beforehand, as do its trends. It had no case like this one, so this counts as unchecked.", "On 23 measured adiabatic ionisation energies of transition metals' compounds (small oxides, carbonyls, Cp compounds and three monofluorides), ωB97M-V is off by a mean of 0.22 eV (2.9%), which passes the limit of 5% that was set beforehand, as do its trends. It had no case like this one, so this counts as unchecked.", "On 36 measured adiabatic electron affinities of transition metals' compounds (mostly oxides and carbonyls, with only two halides), ωB97M-V is off by a mean of 0.20 eV (9.8%), which passes the limit of 12% that was set beforehand, as do its trends. It had no case like this one, so this counts as unchecked.", "On 14 measured vertical detachment energies (two thirds of them of metal halides' closed-shell anions), ωB97M-V is off by a mean of 0.13 eV (2.7%), but that is too few to judge. It gave no value for 1 more. Its mean signed error is -2.0%, and its largest is 0.22 eV. Its differences between related molecules are 17% off, and 5 of the 5 that are clearly not zero have the right sign. The other methods' mean errors are PBE0-D3(BJ) 11.1% on 14, r²SCAN-D4 15.0% on 14, B2GP-PLYP-D3(BJ) 5.4% on 14, CCSD(T) 1.2% on 14.", "On 16 measured thresholds of dissociative ionisation (of halomethanes, three hydrides and three carbonyls), ωB97M-V is off by a mean of 0.25 eV (2.1%), which passes the limit of 3% that was set beforehand, as do its trends. It had no case like this one, so this counts as unchecked.", "Vertical affinities and the other thresholds have no check of their own."], "check_of_the_search": "120 of these molecules, of up to 25 atoms, were drawn at random and calculated again from other starts, with twice the search. Of 63 main-group ones, 59 kept their ionisation energies and adiabatic affinity within 0.05 eV (about 0.5% of an ionisation energy), and in 1 a value changed by over 0.2 eV or only one search found the ion. Of 57 with a transition metal, 54 kept their ionisation energies and adiabatic affinity within 0.05 eV (about 0.5% of an ionisation energy), and in none a value changed by over 0.2 eV or only one search found the ion.", "check_in_a_second_code": "Psi4 1.11 repeated ωB97M-V's single points for 56 small molecules drawn at random, from its own first guess and with no search for the electronic state. Of 99 adiabatic ionisation energies and affinities, 88 agree within 0.02 eV (about 0.2% of an ionisation energy, or 1% of an affinity), and 9 differ by over 0.1 eV. In 8 of those Psi4's total energies are the higher, as they would be if it stopped in a higher state. The median difference is 0.3 meV. ", "doubts": ["Some of these results are doubtful; see the notes after them."], "ionisation": {"vertical_ionisation_energy": {"eV": {"ωB97M-V": 10.22, "PBE0-D3(BJ)": 10.02, "r²SCAN-D4": 9.86, "B2GP-PLYP-D3(BJ)": 10.15, "CCSD(T)": 10.22}, "agreement": "They agree on its sign, and span 0.36 eV (4% of ωB97M-V's).", "of_which_eV": {"spin–orbit": 0.0}}, "adiabatic_ionisation_energy": {"the_ion_is": "rearranged", "eV": {"ωB97M-V": 7.54, "PBE0-D3(BJ)": 7.77, "r²SCAN-D4": 8.09, "B2GP-PLYP-D3(BJ)": 8.26, "CCSD(T)": 8.05}, "agreement": "They agree on its sign, and span 0.72 eV (10% of ωB97M-V's).", "of_which_eV": {"zero-point": 0.01, "spin–orbit": -0.01}}, "the_ion's_relaxation_from_the_neutral's_structure_in_ωB97M-V_eV": -2.68, "the_orbital_that_is_emptied_in_ωB97M-V": {"percent_on": {"S 3p": 64, "Cl 3p": 28, "Mo 4d": 7}, "rms_radius_Å": 2.0, "without_that_electron_it_is_a": "doublet"}, "notes": ["MoCl5(SH)⁺ has 1 stretched or broken Mo–Cl bond (3.69 Å) and 1 new Cl–S contact at a bonding distance (1.99 Å).", "A spectrum is unlikely to show the adiabatic value, since that form is so unlike the neutral, and a barrier may lie between them.", "In the search's def2-SVP, the lowest form with the neutral's bonds is a doublet 1.3 eV higher, which may not be a minimum."]}, "attachment": {"vertical_electron_affinity": {"eV": {"ωB97M-V": 4.42, "PBE0-D3(BJ)": 4.09, "r²SCAN-D4": 3.77, "B2GP-PLYP-D3(BJ)": 3.73, "CCSD(T)": 4.06}, "agreement": "They agree on its sign, and span 0.69 eV (16% of ωB97M-V's).", "of_which_eV": {"spin–orbit": 0.0}}, "adiabatic_electron_affinity": {"eV": {"ωB97M-V": 4.83, "PBE0-D3(BJ)": 4.53, "r²SCAN-D4": 4.33, "B2GP-PLYP-D3(BJ)": 4.19, "CCSD(T)": 4.52}, "agreement": "They agree on its sign, and span 0.64 eV (13% of ωB97M-V's).", "of_which_eV": {"zero-point": 0.04, "spin–orbit": 0.01}}, "anion's_vertical_detachment_energy": {"eV": {"ωB97M-V": 5.08, "PBE0-D3(BJ)": 4.69, "r²SCAN-D4": 4.32, "B2GP-PLYP-D3(BJ)": 4.25, "CCSD(T)": 4.64}, "agreement": "They agree on its sign, and span 0.83 eV (16% of ωB97M-V's).", "of_which_eV": {"spin–orbit": 0.01}}, "the_ion's_relaxation_from_the_neutral's_structure_in_ωB97M-V_eV": -0.37, "the_extra_electron's_orbital_in_the_relaxed_anion_in_ωB97M-V": {"percent_on": {"Mo 4d": 62, "Cl 3p": 34}, "rms_radius_Å": 1.7, "without_that_electron_it_is_a": "singlet"}}, "breaking": {"a_threshold_is": "The least energy that an electron has to bring, for two parts at rest in their lowest forms. An ion can appear later than that, since no barrier or rate of breaking is calculated, and attachment happens only at the molecule's resonances, which aren't calculated either. A negative threshold means that the step gives out energy. To break a bond into neutrals or an ion pair, an electron usually has to excite the molecule first, which can take several eV more than the energy given. Only the breaks that are listed were calculated, and another, such as one within a ligand or the loss of H2 or HX, may need less.", "breaks": [{"parts": [{"species": "MoCl4(SH)", "name": "tetrachloro(sulfanyl)molybdenum", "spins": {"MoCl4(SH)": "doublet", "MoCl4(SH)⁺": "singlet", "MoCl4(SH)⁻": "triplet"}, "in_ωB97M-V_eV": {"adiabatic ionisation energy, to MoCl4(SH)⁺ (as loosely held pieces)": 8.33, "adiabatic electron affinity": 4.14}, "notes": ["MoCl4(SH)⁺ has 1 stretched or broken Mo–Cl bond (3.64 Å), 1 stretched or broken S–H bond (4.27 Å) and 1 new Cl–H contact at a bonding distance (1.28 Å). Without the long bonds, its pieces are MoCl3S (Hirshfeld charge +0.92) and ClH (Hirshfeld charge +0.08).", "In the search's def2-SVP, the lowest form with the neutral's bonds is a singlet 0.8 eV higher, which may not be a minimum."]}, {"species": "Cl", "name": "chlorine atom", "spins": {"Cl": "doublet", "Cl⁺": "triplet", "Cl⁻": "singlet"}, "in_ωB97M-V_eV": {"adiabatic ionisation energy": 12.99, "adiabatic electron affinity": 3.59}}], "thresholds": [{"bond dissociation energy at 0 K": "MoCl5(SH) → MoCl4(SH) + Cl", "eV": {"ωB97M-V": 0.79, "PBE0-D3(BJ)": 1.07, "r²SCAN-D4": 1.34, "B2GP-PLYP-D3(BJ)": 1.42, "CCSD(T)": 1.14}, "agreement": "They agree on its sign, and span 0.63 eV (80% of ωB97M-V's).", "of_which_eV": {"zero-point": -0.05, "spin–orbit": -0.04}}, {"dissociative ionisation": "e⁻ + MoCl5(SH) → MoCl4(SH)⁺ (as loosely held pieces) + Cl + 2 e⁻", "eV": {"ωB97M-V": 9.13, "PBE0-D3(BJ)": 9.39, "r²SCAN-D4": 9.54, "B2GP-PLYP-D3(BJ)": 9.15, "CCSD(T)": 9.14}, "agreement": "They agree on its sign, and span 0.41 eV (4% of ωB97M-V's).", "of_which_eV": {"zero-point": -0.08, "spin–orbit": -0.04}, "dissociation_energy_of_MoCl5(SH)⁺_into_these_in_ωB97M-V_eV": 1.58}, {"dissociative ionisation": "e⁻ + MoCl5(SH) → MoCl4(SH) + Cl⁺ + 2 e⁻", "eV": {"ωB97M-V": 13.78, "PBE0-D3(BJ)": 14.04, "r²SCAN-D4": 14.37, "B2GP-PLYP-D3(BJ)": 14.31, "CCSD(T)": 14.04}, "agreement": "They agree on its sign, and span 0.59 eV (4% of ωB97M-V's).", "of_which_eV": {"zero-point": -0.05, "spin–orbit": -0.02}, "dissociation_energy_of_MoCl5(SH)⁺_into_these_in_ωB97M-V_eV": 6.24}, {"dissociative attachment": "e⁻ + MoCl5(SH) → MoCl4(SH)⁻ + Cl", "eV": {"ωB97M-V": -3.34, "PBE0-D3(BJ)": -2.78, "r²SCAN-D4": -2.31, "B2GP-PLYP-D3(BJ)": -2.3, "CCSD(T)": -2.81}, "agreement": "They agree on its sign, and span 1.04 eV (31% of ωB97M-V's).", "of_which_eV": {"zero-point": -0.07, "spin–orbit": -0.04}, "dissociation_energy_of_MoCl5(SH)⁻_into_these_in_ωB97M-V_eV": 1.49}, {"dissociative attachment": "e⁻ + MoCl5(SH) → MoCl4(SH) + Cl⁻", "eV": {"ωB97M-V": -2.79, "PBE0-D3(BJ)": -2.45, "r²SCAN-D4": -2.23, "B2GP-PLYP-D3(BJ)": -2.09, "CCSD(T)": -2.39}, "agreement": "They agree on its sign, and span 0.70 eV (25% of ωB97M-V's).", "of_which_eV": {"zero-point": -0.05, "spin–orbit": 0.0}, "dissociation_energy_of_MoCl5(SH)⁻_into_these_in_ωB97M-V_eV": 2.04}, {"ion pair": "e⁻ + MoCl5(SH) → MoCl4(SH)⁺ (as loosely held pieces) + Cl⁻ + e⁻", "eV": {"ωB97M-V": 5.54, "PBE0-D3(BJ)": 5.87, "r²SCAN-D4": 5.97, "B2GP-PLYP-D3(BJ)": 5.64, "CCSD(T)": 5.62}, "agreement": "They agree on its sign, and span 0.43 eV (8% of ωB97M-V's).", "of_which_eV": {"zero-point": -0.08, "spin–orbit": 0.0}}]}, {"parts": [{"species": "MoCl5", "name": "molybdenum pentachloride", "spins": {"MoCl5": "doublet", "MoCl5⁺": "singlet", "MoCl5⁻": "triplet"}, "in_ωB97M-V_eV": {"adiabatic ionisation energy": 9.47, "adiabatic electron affinity": 4.39}}, {"species": "SH", "name": "sulfanyl radical", "spins": {"SH": "doublet", "SH⁺": "triplet", "SH⁻": "singlet"}, "in_ωB97M-V_eV": {"adiabatic ionisation energy": 10.39, "adiabatic electron affinity": 2.27}}], "thresholds": [{"bond dissociation energy at 0 K": "MoCl5(SH) → MoCl5 + SH", "eV": {"ωB97M-V": 0.44, "PBE0-D3(BJ)": 0.75, "r²SCAN-D4": 0.96, "B2GP-PLYP-D3(BJ)": 1.16, "CCSD(T)": 0.85}, "agreement": "They agree on its sign, and span 0.72 eV (164% of ωB97M-V's).", "of_which_eV": {"zero-point": -0.12, "spin–orbit": -0.04}}, {"dissociative ionisation": "e⁻ + MoCl5(SH) → MoCl5⁺ + SH + 2 e⁻", "eV": {"ωB97M-V": 9.91, "PBE0-D3(BJ)": 9.92, "r²SCAN-D4": 9.84, "B2GP-PLYP-D3(BJ)": 10.04, "CCSD(T)": 10.01}, "agreement": "They agree on its sign, and span 0.20 eV (2% of ωB97M-V's).", "of_which_eV": {"zero-point": -0.11, "spin–orbit": -0.02}, "dissociation_energy_of_MoCl5(SH)⁺_into_these_in_ωB97M-V_eV": 2.36}, {"dissociative ionisation": "e⁻ + MoCl5(SH) → MoCl5 + SH⁺ + 2 e⁻", "eV": {"ωB97M-V": 10.83, "PBE0-D3(BJ)": 11.11, "r²SCAN-D4": 11.33, "B2GP-PLYP-D3(BJ)": 11.45, "CCSD(T)": 11.19}, "agreement": "They agree on its sign, and span 0.62 eV (6% of ωB97M-V's).", "of_which_eV": {"zero-point": -0.13, "spin–orbit": -0.02}, "dissociation_energy_of_MoCl5(SH)⁺_into_these_in_ωB97M-V_eV": 3.29}, {"dissociative attachment": "e⁻ + MoCl5(SH) → MoCl5⁻ + SH", "eV": {"ωB97M-V": -3.95, "PBE0-D3(BJ)": -3.34, "r²SCAN-D4": -2.93, "B2GP-PLYP-D3(BJ)": -2.82, "CCSD(T)": -3.35}, "agreement": "They agree on its sign, and span 1.13 eV (29% of ωB97M-V's).", "of_which_eV": {"zero-point": -0.14, "spin–orbit": -0.03}, "dissociation_energy_of_MoCl5(SH)⁻_into_these_in_ωB97M-V_eV": 0.88}, {"dissociative attachment": "e⁻ + MoCl5(SH) → MoCl5 + SH⁻", "eV": {"ωB97M-V": -1.82, "PBE0-D3(BJ)": -1.44, "r²SCAN-D4": -1.25, "B2GP-PLYP-D3(BJ)": -1.02, "CCSD(T)": -1.4}, "agreement": "They agree on its sign, and span 0.80 eV (44% of ωB97M-V's).", "of_which_eV": {"zero-point": -0.12, "spin–orbit": -0.02}, "dissociation_energy_of_MoCl5(SH)⁻_into_these_in_ωB97M-V_eV": 3.01}, {"ion pair": "e⁻ + MoCl5(SH) → MoCl5⁻ + SH⁺ + e⁻", "eV": {"ωB97M-V": 6.44, "PBE0-D3(BJ)": 7.01, "r²SCAN-D4": 7.44, "B2GP-PLYP-D3(BJ)": 7.47, "CCSD(T)": 7.0}, "agreement": "They agree on its sign, and span 1.03 eV (16% of ωB97M-V's).", "of_which_eV": {"zero-point": -0.15, "spin–orbit": 0.0}}]}], "notes": ["In ωB97M-V the lowest dissociative ionisation here is e⁻ + MoCl5(SH) → MoCl4(SH)⁺ (as loosely held pieces) + Cl + 2 e⁻, at 9.13 eV. It's the lowest in the other methods too.", "Of the thresholds given, the lowest whose ion keeps its own bonds is e⁻ + MoCl5(SH) → MoCl5⁺ + SH + 2 e⁻, at 9.91 eV.", "In ωB97M-V the lowest dissociative attachment here is e⁻ + MoCl5(SH) → MoCl5⁻ + SH, at -3.95 eV. It's the lowest in the other methods too."]}, "structures": [{"species": "MoCl5(SH)", "spin": "singlet", "in_ωB97X-D3(BJ)": {"parts": [{"part": "Mo", "count": 1, "Hirshfeld_charge_e": 0.66}, {"part": "Cl", "count": 2, "distances_Å": {"Mo–Cl": 2.26}, "Hirshfeld_charge_e": -0.13}, {"part": "Cl", "count": 1, "distances_Å": {"Mo–Cl": 2.292}, "Hirshfeld_charge_e": -0.12}, {"part": "Cl", "count": 1, "distances_Å": {"Mo–Cl": 2.295}, "Hirshfeld_charge_e": -0.16}, {"part": "Cl", "count": 1, "distances_Å": {"Mo–Cl": 2.277}, "Hirshfeld_charge_e": -0.13}, {"part": "SH", "count": 1, "distances_Å": {"Mo–S": 2.309}, "Hirshfeld_charge_e": 0.0}], "angles_degrees": {"Cl–Mo–Cl": [84, 85, 98, 118, 157, 159], "Cl–Mo–S": [73, 84, 99, 157]}, "zero_point_energy_eV": 0.481, "harmonic_wavenumbers_cm⁻¹": "53 65 124 152 163 189 199 229 268 305 331 408 408 410 437 453 838 2731", "atoms_Å": "Mo 0.000 0.000 0.000; Cl -1.097 0.681 -1.856; Cl 1.505 -1.401 -1.013; Cl 1.504 1.640 -0.561; Cl -1.899 0.601 1.102; Cl 0.979 0.108 2.034; S -0.872 -2.132 0.150; H -2.029 -1.916 0.797"}}, {"species": "MoCl5(SH)⁺", "spin": "doublet", "⟨S²⟩_in_ωB97M-V": 0.76, "starts_relaxed": {"by the learned potential": 21, "by DFT": 8}, "in_ωB97X-D3(BJ)": {"parts": [{"part": "Mo", "count": 1, "Hirshfeld_charge_e": 0.68, "Hirshfeld_spin": 0.76}, {"part": "Cl", "count": 1, "distances_Å": {"Mo–Cl": 3.688}, "Hirshfeld_charge_e": 0.07, "Hirshfeld_spin": 0.0}, {"part": "Cl", "count": 2, "distances_Å": {"Mo–Cl": 2.177}, "Hirshfeld_charge_e": 0.02, "Hirshfeld_spin": 0.02}, {"part": "Cl", "count": 2, "distances_Å": {"Mo–Cl": 2.193}, "Hirshfeld_charge_e": -0.01, "Hirshfeld_spin": 0.1}, {"part": "SH", "count": 1, "distances_Å": {"Mo–S": 2.617}, "Hirshfeld_charge_e": 0.26, "Hirshfeld_spin": 0.0}], "angles_degrees": {"Cl–Mo–Cl": [68, 73, 98, 109, 113, 118, 124, 153], "Cl–Mo–S": [31, 79, 82, 86, 176]}, "zero_point_energy_eV": 0.494, "harmonic_wavenumbers_cm⁻¹": "36 50 76 100 124 143 151 172 179 249 438 462 471 490 575 596 949 2712", "atoms_Å": "Mo 0.000 0.000 0.000; Cl -3.149 -1.562 -1.117; Cl 0.441 -1.059 -1.851; Cl 1.566 1.529 -0.131; Cl -1.700 1.338 0.247; Cl 0.648 -0.926 1.883; S -1.746 -1.934 0.245; H -2.408 -1.492 1.329"}}, {"species": "MoCl5(SH)⁻", "spin": "doublet", "⟨S²⟩_in_ωB97M-V": 0.77, "starts_relaxed": {"by the learned potential": 21, "by DFT": 7}, "in_ωB97X-D3(BJ)": {"parts": [{"part": "Mo", "count": 1, "Hirshfeld_charge_e": 0.58, "Hirshfeld_spin": 0.85}, {"part": "Cl", "count": 2, "distances_Å": {"Mo–Cl": 2.311}, "Hirshfeld_charge_e": -0.26, "Hirshfeld_spin": 0.0}, {"part": "Cl", "count": 1, "distances_Å": {"Mo–Cl": 2.322}, "Hirshfeld_charge_e": -0.27, "Hirshfeld_spin": 0.07}, {"part": "Cl", "count": 1, "distances_Å": {"Mo–Cl": 2.381}, "Hirshfeld_charge_e": -0.35, "Hirshfeld_spin": 0.07}, {"part": "Cl", "count": 1, "distances_Å": {"Mo–Cl": 2.339}, "Hirshfeld_charge_e": -0.29, "Hirshfeld_spin": 0.06}, {"part": "SH", "count": 1, "distances_Å": {"Mo–S": 2.311}, "Hirshfeld_charge_e": -0.16, "Hirshfeld_spin": -0.05}], "angles_degrees": {"Cl–Mo–Cl": [86, 89, 90, 91, 93, 171, 174], "Cl–Mo–S": [84, 90, 94, 95, 177]}, "zero_point_energy_eV": 0.437, "harmonic_wavenumbers_cm⁻¹": "51 77 104 127 155 171 180 184 192 273 298 308 351 355 368 394 716 2743", "atoms_Å": "Mo 0.000 0.000 0.000; Cl -0.996 0.464 -2.033; Cl 1.656 -1.239 -1.055; Cl 1.163 2.055 -0.306; Cl -1.789 1.038 1.093; Cl 1.125 -0.130 2.014; S -1.054 -2.042 0.247; H -2.154 -1.615 0.884"}}], "notes_on_the_results": {"doubts": ["ωB97M-V is 0.60 eV from CCSD(T) for e⁻ + MoCl5(SH) → MoCl5⁻ + SH (and over 0.35 eV for the vertical electron affinity, the anion's vertical detachment energy, the adiabatic ionisation energy and 6 more thresholds), so the main value is unsure.", "CCSD(T) is unsure, since its triples move it by 1.24 eV for e⁻ + MoCl5(SH) → MoCl5⁻ + SH⁺ + e⁻ (and over 0.6 eV for the anion's vertical detachment energy and 8 more thresholds)."]}, "run_times": ["ωB97X-D3(BJ) relaxations of a neutral species, with its vibrations, and its single points in four functionals and with spin–orbit coupling, and its ions at that structure, its Hartree–Fock orbitals and its dipole in small fields, in PySCF, 3 runs (6 to 8 atoms): 1,375 to 2,343 s each on 8 vCPUs (AMD EPYC, Intel Xeon).", "CCSD(T) in a quadruple-zeta basis, in PySCF, 17 runs (6 to 8 atoms): 571 to 10,607 s each on 32 vCPUs (AMD EPYC, Intel Xeon).", "CCSD(T) in a quadruple-zeta basis, in PySCF, with no result as it ran out of memory: 4,970 s on 32 vCPUs (AMD EPYC).", "CCSD(T) in a quadruple-zeta basis, in PySCF (8 atoms): 11,143 s on 60 vCPUs (Intel Xeon).", "search over the ions' shapes, conformers and spins, with the learned potential OrbMol-v2, 3 runs (6 to 8 atoms): 33 to 54 s each on 4 vCPUs (AMD EPYC).", "ωB97X-D3(BJ) relaxations of a cation, with its vibrations, and its single points in four functionals and with spin–orbit coupling, in PySCF, 3 runs (6 to 8 atoms): 1,596 to 2,302 s each on 8 vCPUs (AMD EPYC).", "ωB97X-D3(BJ) relaxations of an anion, with its vibrations, and its single points in four functionals and with spin–orbit coupling, in PySCF, 3 runs (6 to 8 atoms): 1,969 to 3,815 s each on 8 vCPUs (AMD EPYC).", "search over shapes, conformers and spins, with the learned potential OrbMol-v2 (7 atoms): 22 s on 4 vCPUs (Intel Xeon).", "ωB97X-D3(BJ) relaxations of a neutral species, with its vibrations, and its single points in four functionals and with spin–orbit coupling, and its ions at that structure, its Hartree–Fock orbitals and its dipole in small fields, in PySCF, 2 runs (1 to 2 atoms): 20 to 40 s each on 4 vCPUs (AMD EPYC).", "CCSD(T) in a quadruple-zeta basis, in PySCF, 6 runs (1 to 2 atoms): 6 to 18 s each on 4 vCPUs (AMD EPYC).", "ωB97X-D3(BJ) relaxations of a cation, with its vibrations, and its single points in four functionals and with spin–orbit coupling, in PySCF, 2 runs (1 to 2 atoms): 14 to 25 s each on 4 vCPUs (AMD EPYC).", "ωB97X-D3(BJ) relaxations of an anion, with its vibrations, and its single points in four functionals and with spin–orbit coupling, in PySCF, 2 runs (1 to 2 atoms): 13 to 28 s each on 4 vCPUs (AMD EPYC)."]}